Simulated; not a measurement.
{"formula": "CdCN2", "space_group": "R-3m", "property": "point defect", "of": {"defect": "Ag on Cd's site"}, "method": {"name": "HSE06 supercell at one k-point, with the atoms held where r²SCAN left them after a search in PBEsol, and corrected for its size", "program": "VASP 6.6.1, with our DFT code for the band gap and the permittivities, and pydefect 0.10.1 for the correction", "known_error": "Only two deep acceptors' levels were checked, which were 0.06 and 0.13 eV deeper than measured; it binds localised holes less deeply than our study in r²SCAN, by up to 2 eV in the widest gaps."}, "notes": ["Charges from +1 to −3 were calculated, in a supercell of 64 atoms whose images lie 9.5 Å apart. There, at one mean-value k-point, away from Γ, VASP relaxed twelve defect structures with PBEsol, and then, with r²SCAN, the best at each charge that the defect held. A relaxation stops, often at its first step in the second functional, once it is predicted to gain under 4 meV more in the first or 8 meV in the second, and that gain is counted. One that runs out of steps may have up to 50 meV left. The size correction (after Kumagai and Oba) uses a static permittivity of 8.1 to 16.9 by axis.", "Only the nearest neighbours are listed, so longer bonds may be left out.", "The remaining notes are on the crystal's structure and ground state.", "The gap in r²SCAN is typically 20 to 30% too narrow, by our tests."], "caution": "Some of these results are doubtful; see the notes after them.", "structure": {"cell": {"a": 3.547, "c": 14.549}, "sites": [["Cd", "3a", 0, 0, 0], ["C", "3b", 0, 0, 0.5], ["N", "6c", 0, 0, 0.4156]], "relaxed_in": "r²SCAN", "starting_structure": "a measured one from the Crystallography Open Database"}, "values": {"host_band_gap_eV": 3.63, "stable_charges": [0, -1], "further_charges_may_be_stable": true, "transition_levels": [{"charges": "0/-1", "above_valence_band_eV": 0.84, "below_conduction_band_eV": 2.79}]}, "ground_state": {"method": "r²SCAN", "program": "our DFT code", "energy_above_hull_meV_per_atom": 0, "magnetic_order": "none"}, "notes_on_the_results": {"notes": ["VASP then ran HSE06 on three of the defect's structures and on the perfect cell, with the atoms held. Those are the states that were stable in r²SCAN or might become so, and the hybrid hasn't tested any other charge. The valence-band top is the perfect cell's highest level, moved by r²SCAN's step from its k-point to the true top, and the gap of 3.6 eV is HSE06's by our DFT code.", "As the Fermi level rises through the gap, the defect's charge goes from 0 to −1. (0/−1) lies 0.84 eV above the valence-band top and 2.79 eV below the conduction-band bottom. No positive state was found to be stable in the gap (but no starting structure put a second hole into the first one's distortion).", "Counting from the valence-band top, the study from r²SCAN's energies, in the same gap, has (0/−1) at 1.34 eV. That study's energy at a charge of 0 isn't plain r²SCAN's, whose self-interaction tends to spread a carrier. The trapped hole's energy is taken from its orbital, as calculated in the same structure without that carrier.", "At a charge of −1, it has 6 N at 2.48 Å, where Cd had 6 N at 2.37 Å. At a charge of 0, with one unpaired electron and 32% of the atoms' spin on one Ag, it has 6 N at 2.28 to 2.63 Å, where Cd had 6 N at 2.37 Å.", "With self-interaction taken out, the study in r²SCAN traps a hole 1.34 eV from the valence-band top, at a charge of 0. Methods can differ by half an eV or more on such a carrier, even on one structure.", "Where Ag has a partly filled d or f shell, its levels are less sure, since its structures and spins are r²SCAN's, and a hybrid too can misplace such a shell. At a charge of +1, r²SCAN's own state would be stable. It is left out, since this method can't put a further hole's energy on the same footing as the trapped first one's, so the defect may well turn positive.", "HSE06 often makes so wide a gap too narrow, by a few tenths of an eV or, in the widest, by over 2 eV, so levels may lie further from one edge or both than is given, and one just inside the true gap may be missed."]}, "run_times": {"this_property": ["Our DFT code, r²SCAN single point (4 atoms, 196 k-points): 4 s on 4 vCPUs (AMD EPYC).", "Our DFT code, HSE06 single point with band energies (4 atoms, 196 k-points, bands at 2 k-points): 13 s on 16 vCPUs (AMD EPYC).", "Our DFT code, r²SCAN single point with band energies (4 atoms, 320 k-points, bands at 4 k-points): 4 s on 4 vCPUs (AMD EPYC).", "Our DFT code, r²SCAN DFPT Γ-point phonons, permittivity and Born charges with their ground state (4 atoms, 320 k-points, further k-points of its own for the field's response): 14 s on 4 vCPUs (AMD EPYC).", "pydefect, finite-size charge corrections, 20 runs: 2 to 4 s each on 4 vCPUs, summing to 55 s.", "Its runs, timed or not, include those on the perfect crystal, and the semilocal search for the defect's structures."]}}